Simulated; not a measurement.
{"formula": "LaSi", "space_group": "Pnma", "property": "electric field gradients and quadrupole couplings", "method": {"name": "r²SCAN", "program": "dft", "known_error": "In our tests on 74 crystals, none a known magnet or with a U, 83 quadrupole couplings lay typically 10% from the measured ones, but small ones can be far off, and in four salts with nearly degenerate d orbitals Fe's Mössbauer splittings were mostly 1.6 to 3 times too large."}, "notes": ["The gradients are for atoms at rest. Vzz is the tensor's principal value of largest size. A coupling is the size of eQVzz/h, for the isotope's tabulated quadrupole moment Q (Stone, IAEA, INDC(NDS)-0833, 2021).", "The gradients are those of the magnetic state, whose order, uneven filling of the orbitals or slight distortion can give a site a gradient or an asymmetry that the structure's symmetry forbids. Where it makes a site's atoms differ, the largest is given. An NQR line leaves out the hyperfine field of that order, which would split it."], "caution": "Some of these results are doubtful; see the notes after them.", "structure": {"cell": {"a": 8.463, "b": 4.026, "c": 6.082}, "sites": [["La", "4c", 0.18, 0.25, 0.1142], ["Si", "4c", 0.0316, 0.25, 0.6138]], "relaxed_in": "r²SCAN", "starting_structure": "a measured one from the Crystallography Open Database"}, "values": {"sites": {"La": {"Vzz_1e21_V_per_m2": 6.79, "asymmetry": 0.02, "Vzz_axis": "at 62° to its shortest bond (to Si)", "isotope": "139La", "quadrupole_coupling_size_MHz": 33.8, "highest_NQR_line_MHz": 7.24}, "Si": {"Vzz_1e21_V_per_m2": -3.26, "asymmetry": 0.75}}}, "ground_state": {"method": "r²SCAN", "program": "dft", "energy_above_hull_meV_per_atom": 0, "magnetic_order": "antiferromagnetic"}, "notes_on_the_results": {"notes": ["Among the atoms of La, Vzz lies along 2 different directions.", "At Si, a coarser mesh of k-points may change the gradient by up to a quarter, or by 0.04 × 10²¹ V/m² where it is small.", "The remaining notes are on the crystal's structure and ground state.", "Each spin is spread over several atoms or lies between them. The spin density's absolute value adds up to 0.40 μB per formula unit, and the moments within atomic spheres, without their signs, to 0.09. The state that counts as parallel spins has a net moment of 0.44 μB per formula unit. DFT often gives a metal weak moments that the real one lacks, so this one's may not be real."]}, "run_times": {"this_property": ["r²SCAN single point with electric field gradients, 2 runs (8 atoms, spin-polarised): 4.7 min (936 k-points) and 7.7 min (1,890 k-points) on 4 vCPUs (Intel Xeon).", "r²SCAN single point with electric field gradients, 2 runs (8 atoms, spin-polarised): 3.6 min (936 k-points) and 6.0 min (1,890 k-points) on 16 vCPUs (Intel Xeon).", "Together these used 3.4 vCPU-hours."]}}